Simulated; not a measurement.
{"formula": "HfRhIr2", "space_group": "P4/mmm", "property": "relaxed structure and formation energy", "method": {"name": "r²SCAN", "program": "dft", "known_error": "On alloys and other crystals with few anions or none in our tests, it missed measured formation enthalpies by 0.05 eV per atom and volumes by 1.5% on average. Its competing phases and elements may have used any of our builds. Put on one zero, their energies agreed within 0.13 meV per atom in nine of ten, but about one magnetic run in fifty ended in another state."}, "notes": ["A learned potential took the relaxation's first steps, and DFT finished it. No distortion of lower symmetry was looked for, except any that an order of spins or orbitals brings, so the crystal may be unstable against one.", "The values with spin–orbit coupling rest on a further run, with no atom moved. All the others leave it out.", "The hull is built from a list of measured and predicted phases of these elements, in the same method. Most of those were relaxed by a learned potential and then loosely by DFT, which in a few left the potential's cell as it was.", "In our tests the cohesive energies of 22 transition metals missed by 0.4 eV per atom on average, and a compound carries its elements' errors in proportion.", "The states at the Fermi level are averaged over about 0.1 eV.", "The formation energy is relative to hcp Hf, fcc Rh and fcc Ir.", "Our list of phases has no other structure of this formula, so none was compared."], "values": {"formation_energy_eV_per_atom": -0.829, "energy_above_hull_meV_per_atom": 0, "cohesive_energy_eV_per_atom": 7.34, "band_gap_eV": 0.0, "states_at_fermi_level_per_eV_per_atom": 0.68, "unenhanced_sommerfeld_coefficient_mJ_per_K2_per_mol_of_atoms": 1.61, "density_g_per_cm3": 18.17, "volume_Å3_per_atom": 15.21, "magnetic_order": "none", "formation_energy_with_spin_orbit_eV_per_atom": -0.831, "band_gap_with_spin_orbit_eV": 0.0, "states_at_fermi_level_with_spin_orbit_per_eV_per_atom": 0.69, "dimensions_of_bonding": 3, "is_polar": false, "nearest_neighbours_Å": {"Hf–Rh": 2.78, "Ir–Ir": 2.78}, "neighbours": {"Hf": "4 Rh at 2.78 Å and 8 Ir at 2.78 Å [cuboctahedron]", "Rh": "4 Hf at 2.78 Å and 8 Ir at 2.78 Å [cuboctahedron]", "Ir": "4 Ir at 2.78 Å, 4 Hf at 2.78 Å and 4 Rh at 2.78 Å [cuboctahedron]"}, "shortest_distances_of_other_pairs_Å": {"Hf–Hf": 3.92, "Rh–Rh": 3.92}, "lowest_mixture_of_other_formulas": [{"formula": "Hf2Rh3Ir3", "space_group": "Pmmm", "share_of_atoms": 0.667, "formation_energy_eV_per_atom": -0.816, "structure_is_from": "Alexandria"}, {"formula": "HfIr3", "space_group": "Pm-3m", "share_of_atoms": 0.333, "formation_energy_eV_per_atom": -0.848, "structure_is_from": "the Materials Project"}], "energy_above_that_mixture_meV_per_atom": -2}, "structure": {"cell": {"a": 3.925, "c": 3.95}, "sites": [["Hf", "1a", 0, 0, 0], ["Rh", "1c", 0.5, 0.5, 0], ["Ir", "2e", 0, 0.5, 0.5]], "relaxed_in": "r²SCAN", "before_relaxation": {"source": "a calculated one from the Alexandria database", "space_group": "P4/mmm", "cell": {"a": 3.952, "c": 3.977}, "sites": [["Hf", "1a", 0, 0, 0], ["Rh", "1c", 0.5, 0.5, 0], ["Ir", "2e", 0, 0.5, 0.5]]}}, "notes_on_the_results": {"notes": ["The relaxed crystal is itself among the listed phases, one from Alexandria.", "No lower state came from starting with parallel or opposed spins."]}, "run_times": {"relaxation_and_ground_state": ["The learned potential PET-MAD, first guess at the structure, which DFT may not use (4 atoms): 10 s on 4 vCPUs (AMD EPYC).", "r²SCAN single point, 18 runs: from 6 s (4 atoms, 500 k-points, light settings) to 22 s (8 atoms, 250 k-points, spin-polarised, light settings) on 4 vCPUs (AMD EPYC), summing to 3.4 min.", "r²SCAN relaxation (4 atoms, 588 k-points, 5 steps): 13 s on 4 vCPUs (AMD EPYC).", "r²SCAN relaxation (4 atoms, 3,528 k-points, 5 steps): 12 s on 16 vCPUs (AMD EPYC).", "r²SCAN single point with band energies (4 atoms, 686 k-points, bands at 307 k-points): 16 s on 4 vCPUs (AMD EPYC).", "r²SCAN single point with density of states (4 atoms, 2,662 k-points): 20 s on 4 vCPUs (AMD EPYC).", "r²SCAN+SOC single point with density of states (4 atoms, 2,662 k-points): 21 s on 16 vCPUs (AMD EPYC).", "Together these used 26 vCPU-minutes."]}}